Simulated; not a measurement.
{"formula": "NaHg", "space_group": "Cmcm", "property": "relaxed structure and formation energy", "method": {"name": "r²SCAN", "program": "our DFT code", "known_error": "On alloys and other crystals with few anions or none in our tests, it missed measured formation enthalpies by 0.05 eV per atom and volumes by 1.5% on average. Its competing phases and elements may have used one too. Put on one zero, their energies agreed within 0.13 meV per atom in nine of ten, but about one magnetic run in fifty ended in another state."}, "notes": ["A learned potential took the relaxation's first steps, and DFT finished it. No distortion of lower symmetry was looked for, except any that an order of spins or orbitals brings, so the crystal may be unstable against one.", "The values with spin–orbit coupling rest on a further run, with no atom moved. All the others leave it out. In our tests on six compounds, our DFT code and VASP differed by 0.01 eV per atom on average in the coupling's effect on the formation energy.", "The hull is built from a list of measured and predicted phases of these elements, in the same method. Most of those were relaxed by a learned potential and then loosely by DFT, which in a few left the potential's cell as it was.", "The states at the Fermi level are averaged over about 0.1 eV.", "A label such as Na1 counts that element's sites, in the structure's order.", "The formation energy is relative to bcc Na and solid Hg."], "values": {"formation_energy_eV_per_atom": -0.267, "energy_above_hull_meV_per_atom": 0, "cohesive_energy_eV_per_atom": 1.04, "band_gap_eV": 0.0, "states_at_fermi_level_per_eV_per_atom": 0.35, "unenhanced_sommerfeld_coefficient_mJ_per_K2_per_mol_of_atoms": 0.84, "density_g_per_cm3": 7.39, "volume_Å3_per_atom": 25.12, "magnetic_order": "none", "formation_energy_with_spin_orbit_eV_per_atom": -0.294, "band_gap_with_spin_orbit_eV": 0.0, "states_at_fermi_level_with_spin_orbit_per_eV_per_atom": 0.35, "dimensions_of_bonding": 3, "is_polar": false, "nearest_neighbours_Å": {"Hg–Hg": 3.01, "Na–Hg": 3.11}, "neighbours": {"Na1": "8 Hg (2 at 3.11, 4 at 3.36 and 2 at 3.43 Å) and 6 Na (2 at 3.32, 2 at 3.64 and 2 at 3.76 Å)", "Na2": "8 Hg (4 at 3.17, 2 at 3.24 and 2 at 3.27 Å) and 4 Na (2 at 3.32 and 2 at 3.64 Å) [anticuboctahedron]", "Hg": "3 Hg (1 at 3.01 and 2 at 3.22 Å) and 8 Na at 3.11 to 3.43 Å"}, "lowest_mixture_of_other_formulas": [{"formula": "Na2Hg3", "space_group": "P2_1/m", "share_of_atoms": 0.5, "formation_energy_eV_per_atom": -0.262, "structure_is_by_analogy": true}, {"formula": "Na3Hg2", "space_group": "P4_2/mnm", "share_of_atoms": 0.5, "formation_energy_eV_per_atom": -0.23, "structure_is_from": "the Materials Project"}], "energy_above_that_mixture_meV_per_atom": -21}, "measured": ["Measured at an unlisted temperature: a = 7.190 Å, b = 10.790 Å and c = 5.210 Å (Nielsen and Baenziger, Acta Crystallographica 7, 277, 1954; COD 2310235). The relaxed volume is 0.6% smaller. In the measured cell, the relaxed fractional coordinates put every atom within 0.07 Å of its measured place.", "The measured enthalpy of formation is −0.245 eV per atom, at 291 K, taken here to be of the form with space group Cmcm (quoted by McKisson and Bromley, Report UCRL-578, 1950). Measured enthalpies take mercury as liquid, and the calculation as solid.", "A measured enthalpy of formation is usually for about 298 K, and from the elements in their standard states. It includes zero-point motion and the heat that the compound and its elements take up from 0 K, which a calculated formation energy leaves out.", "Measured: formation enthalpy -45.2 kJ/mol (298 K).", "Measured: formation enthalpy -43 kJ/mol (298 K).", "Measured: volume 25.26 Å³/atom (diffraction)."], "structure": {"cell": {"a": 7.171, "b": 10.772, "c": 5.203}, "sites": [["Na", "4c", 0, 0.1259, 0.25], ["Na", "4c", 0, 0.6819, 0.25], ["Hg", "8g", 0.2096, 0.4119, 0.25]], "relaxed_in": "r²SCAN", "before_relaxation": {"source": "a measured one from the Crystallography Open Database", "space_group": "Cmcm", "cell": {"a": 7.19, "b": 10.79, "c": 5.21}, "sites": [["Na", "4c", 0, 0.132, 0.25], ["Na", "4c", 0, 0.686, 0.25], ["Hg", "8g", 0.212, 0.412, 0.25]]}}, "notes_on_the_results": {"notes": ["Another structure of this formula, one built by analogy with a form of KHg, in space group P-1, lies 6 meV per atom above the crystal.", "The relaxed crystal is itself among the listed phases, one from the Materials Project, and the Materials Project or the COD lists a sample in its space group.", "No lower state came from starting with parallel spins."]}, "run_times": {"relaxation_and_ground_state": ["Our DFT code, r²SCAN single point, 5 runs (8 atoms): from 8 s (160 k-points, light settings) to 14 s (420 k-points) on 4 vCPUs (AMD EPYC), summing to 51 s.", "Our DFT code, r²SCAN relaxation, 2 runs (8 atoms, 5 steps): 7 s (192 k-points) and 10 s (420 k-points) on 16 vCPUs (AMD EPYC).", "Our DFT code, r²SCAN single point with band energies (8 atoms, 240 k-points, bands at 202 k-points): 9 s on 16 vCPUs (AMD EPYC).", "Our DFT code, r²SCAN single point with density of states (8 atoms, 90 k-points, 720-point k-mesh for the density of states): 12 s on 4 vCPUs (AMD EPYC).", "Our DFT code, r²SCAN+SOC single point with density of states (8 atoms, 90 k-points, 720-point k-mesh for the density of states): 12 s on 16 vCPUs (AMD EPYC).", "Together these used 14 vCPU-minutes."]}}